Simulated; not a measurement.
{"fragment": "SiH2Cl2", "formula": "SiH2Cl2", "covered_by": "CH2CHCH2*, 7 in the cell, or 4.4 a nm²", "face": "MnP-type RhSi(011)", "about": "Part of a network of reactions for the thermal atomic layer deposition of RhSi on itself. The slab was cut from the crystal at rev-vdW-DF2's lattice (a = 5.570, b = 3.107, c = 6.393 Å), and is 7.0 Å thick, with its lowest 50% of atoms held and Si outermost. In rev-vdW-DF2 it had the lowest surface energy of 38 endings of 9 low-index faces that aren't polar, each in its smallest cell, at chemical potentials midway between those of the film's equilibria with its two neighbouring solids. In rev-vdW-DF2's tests of this slab with Cl, CO and an adatom, a finer k-mesh than the energies' moved an energy of adsorption by up to 0.02 eV (1.2%), and more held layers by 0.05 eV (3.8%), where the percentages are of those energies' mean size. The film is taken to be this form of the crystal, though it may grow in another, or be amorphous.", "method": "Plane-wave PAW DFT in our DFT code. rev-vdW-DF2 made the structures and vibrations, from starts that learned potentials proposed, and r²SCAN+rVV10, optB88-vdW and RPBE are single points on those structures. optB88-vdW is close kin to rev-vdW-DF2, so their agreement shows little. RPBE has no dispersion, so it binds large fragments too weakly, to the slab and to each other. A star marks what is adsorbed. Energies are electronic, with no zero-point energy unless they say so. PET-MAD ran with D3 dispersion. The slab is Rh48Si48, with its lowest 48 atoms held, in a cell of 1.58 nm² by 27.5 Å, with a dipole correction. Its k-mesh is 2×2 shifted for structures and 2×2 shifted for energies, which are extrapolated from a Gaussian smearing of 0.2 eV. Each energy had a search for lower electronic states. rev-vdW-DF2's also tested for a magnet, and the other methods have spin only where it found one. In a bond or a structure the slab's atoms are marked (s) and the layer's (l), and z is from the slab's highest atom under the layer alone. Atoms count as bonded within 1.22 times the sum of their covalent radii plus 0.1 Å, and hollows of different stacking aren't told apart. Wavenumbers are with the slab held still, so by the reduced mass the stretch of a bond to one of its atoms is too low, by up to about half where that atom is much the lighter. The layer is held still too, so the stretch of a heavy atom's bond to one of its light atoms can be several times too low. The layer's copies are spectators, and whatever the equation names is added to them. Every structure has that same count, which stay whole on the slab but are arranged anew, and its energy is taken against the layer alone, as its own search arranged it, which needn't be the lowest way. What is added can squeeze the spectators into the rest of a small cell, which can cost more than on a wide face at this coverage. Only a metal atom that is added, bare or in a complex, may bond to spectators, and not if one of its ligands is their like. Any other bond to one counts as another species, and so as another step. Whether such a layer would form, or last at a process's temperature, isn't tested here.", "the_layer_alone_in_rev-vdW-DF2": {"copies_by_their_bonds": {"C to 1 Si": 4, "C to 1 Rh (×2); C to 1 Si": 2, "C to 1 Rh; C to 1 Si (×2)": 1}}, "known_errors": ["Against 9 binding energies of H, O and small molecules on Ru, Rh and Ir, derived from measurements, the mean absolute error was 0.33 eV (29% of the mean size) in rev-vdW-DF2, 0.49 (43%) in r²SCAN+rVV10, 0.33 (29%) in optB88-vdW and 0.29 (25%) in RPBE. In rev-vdW-DF2, all of them were too strong. RPBE's error is mostly that of NH₃ and two alkanes, which it binds too weakly or not at all. In rev-vdW-DF2, 7 differences between them of over 0.2 eV (0.61 on average) were 25% off, and 100% had the right sign. So rev-vdW-DF2 missed our pass mark (0.2 eV and 25%, with differences under 50% off and 85% right in sign). Trends between faces are barely tested. No measured case had a halogen, a precursor or a large ligand, or was on Mo or a compound.", "That check is of clean faces. Among spectators only two values were checked, water's binding among O on Ru and CO's barrier to burning among O on Rh (with 0.44 of a layer, against the measured 0.5), and the mean absolute error was 0.18 eV (20% of the mean size) in rev-vdW-DF2, 0.33 (37%) in r²SCAN+rVV10, 0.18 (21%) in optB88-vdW and 0.27 (30%) in RPBE. These are too few for a pass.", "A lower arrangement may exist. A fragment that is no step's reactant has seldom had such a start.", "Of 161 random states and tops on covered faces, a search twice as long from another seed found one lower by over 0.1 eV for 29 (18%), by 1.12 eV at most, and only a higher one for 25. It found one for 1 of the 2 that had none.", "In 14 random cases with no spin in the narrower cells, VASP's r²SCAN+rVV10 gave the saddles' heights over their two ends within 0.008 eV of this program's on average (1.0% of their mean size), and 0.04 eV at worst."], "search": "The learned potential PET-MAD relaxed 56 starts, and then 32 changes to the lowest. The starts brought the free molecule down onto the layer or into a hole in it, or took its poses from the clean face, so a lower form may lie behind a barrier. Another learned potential relaxed the lowest again. DFT relaxed 5 of the proposed structures.", "reaction": "SiH2Cl2(g) → SiH2Cl2*", "its_energy_eV": {"covered": {"rev-vdW-DF2": -0.37, "r²SCAN+rVV10": -0.38, "optB88-vdW": -0.5, "RPBE": 0.17, "range": "0.67 eV, 189% of their mean size (0.13 eV without RPBE)", "signs": "differ, but only by RPBE's"}, "clean": {"rev-vdW-DF2": -0.47, "r²SCAN+rVV10": -0.53, "optB88-vdW": -0.54, "RPBE": 0.22}}, "rise_from_the_clean_face_eV": {"rev-vdW-DF2": 0.1, "r²SCAN+rVV10": 0.14, "optB88-vdW": 0.04, "RPBE": -0.05, "range": "0.19 eV, of values near zero (0.10 eV without RPBE)", "signs": "differ, but only by RPBE's"}, "in_rev-vdW-DF2": {"bonded": "it lies clear of the slab", "bonded_on_the_clean_face": "no bond to the slab", "bonds_to_the_slab_Å": "none, and the nearest contact is 5.01 Å", "own_bonds_Å": {"Cl1–Si2": 2.06, "Si2–H3": 1.48, "Si2–H4": 1.48, "Si2–Cl5": 2.06}, "bader_charge_e": 0.0, "bader_charges_e": {"Cl1": -0.74, "Si2": 2.75, "H3": -0.63, "H4": -0.63, "Cl5": -0.74}, "work_function_eV": {"the_layer_alone": 4.34, "with_it": 4.26}, "wavenumbers_cm-1": "21 23 34 46 49 73 178 498 553 576 688 840 919 2200 2219", "to_the_nearest_spectators_Å": ["H3–H(l) 2.57", "Cl5–H(l) 3.05", "Cl5–H(l) 3.05"], "structure_Å": "Cl1 0.00 0.00 5.36; Si2 -2.05 0.07 5.16; H3 -2.39 1.05 4.10; H4 -2.63 0.40 6.48; Cl5 -2.76 -1.78 4.58; H(l) -1.39 3.35 3.56; H(l) -3.34 -3.98 2.54; H(l) -0.80 -2.79 2.48"}, "doubts": ["Some of these results are doubtful; see the notes after them."], "notes_on_the_results": {"doubts": ["In rev-vdW-DF2 2 of 5 starts of SiH2Cl2* on the clean face didn't stay as they were. The lowest of those became SiHCl* + Cl* + H*, 1.36 eV below the given state, which may be short-lived."]}, "run_times": ["a search for a fragment's layers with the learned potential PET-MAD (208 atoms): 9,397 s on 16 vCPUs (AMD EPYC).", "anneals by molecular dynamics, and relaxations with a learned potential, and not DFT (152 atoms): 125 s on one shared H100.", "relaxations with a learned potential, and not DFT, 2 runs (152 to 157 atoms): 2 to 3 s each on one shared H100.", "rev-vdW-DF2 relaxation of a slab in our DFT code, 9 runs (152 to 157 atoms): 181 to 1,074 s each on 16 vCPUs (AMD EPYC, Intel Xeon).", "rev-vdW-DF2 single point on a slab in our DFT code, with a search for lower electronic states, 4 runs (152 to 157 atoms): 73 to 488 s each on 16 vCPUs (AMD EPYC, Intel Xeon).", "a search for a fragment's poses with the learned potential PET-MAD (101 atoms): 708 s on 16 vCPUs (AMD EPYC).", "a search for a fragment's poses among spectators with the learned potential PET-MAD (157 atoms): 678 s on 16 vCPUs (AMD EPYC).", "r²SCAN+rVV10 single point on a slab in our DFT code, with a search for lower electronic states, 2 runs (152 to 157 atoms): 179 to 221 s each on 16 vCPUs (AMD EPYC, Intel Xeon).", "optB88-vdW single point on a slab in our DFT code, with a search for lower electronic states, 2 runs (152 to 157 atoms): 48 to 57 s each on 16 vCPUs (AMD EPYC).", "RPBE single point on a slab in our DFT code, with a search for lower electronic states, 2 runs (152 to 157 atoms): 37 to 46 s each on 16 vCPUs (AMD EPYC).", "rev-vdW-DF2 force constants of an adsorbate by finite differences in our DFT code (157 atoms): 833 s on 16 vCPUs (Intel Xeon)."]}